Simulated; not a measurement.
{"formula": "CuAuSn3", "space_group": "P-1", "property": "Mössbauer parameters", "of": {"nucleus": "197Au"}, "method": {"name": "r²SCAN", "program": "dft", "known_error": "Those of linear gold(I) were 11 to 38% too small, and those of square-planar gold(III) up to 1.9 mm/s off, most of all where the measured one is near zero."}, "notes": ["Spin–orbit coupling is left out, which can move the gradients at and beside Au and Sn. In our tests it moved some heavy elements' by next to nothing, and Bi's in Bi₂Se₃ by over half.", "The line was fitted to shifts from −1.47 to +2.45 mm/s, so one outside that range may be further off.", "The remaining notes are on the crystal's structure and ground state.", "The crystal's structure is within 0.1 Å of space group C2/m.", "r²SCAN puts grey tin, the reference for Sn, about 0.1 eV per atom too far below white tin, the metal (against the real difference in Mehl et al., arXiv:2010.07168). So a metal's formation energy can be about 0.1 eV too high for each Sn atom, as our fit to measured intermetallics also finds, with a wide scatter. That changes its energy above the hull only where elemental Sn is a competing phase."], "structure": {"cell": {"a": 4.035, "b": 7.194, "c": 7.788, "alpha": 93.43, "beta": 89.97, "gamma": 106.05}, "sites": [["Cu", "2i", 0.2032, 0.4052, 0.0566], ["Au", "2i", 0.3915, 0.7816, 0.4677], ["Sn", "2i", 0.0613, 0.1222, 0.2844], ["Sn", "2i", 0.2376, 0.4762, 0.7007], ["Sn", "2i", 0.4042, 0.8115, 0.0943]], "relaxed_in": "r²SCAN", "starting_structure": "a calculated one from the Alexandria database"}, "values": {"sites": {"Au": {"isomer_shift_mm_per_s": null, "quadrupole_splitting_mm_per_s": -0.65, "Vzz_1e21_V_per_m2": -6.11, "asymmetry": 0.23, "Vzz_axis": "at 44° to its shortest bond (to Sn)"}}}, "ground_state": {"method": "r²SCAN", "program": "dft", "energy_above_hull_meV_per_atom": 119, "magnetic_order": "none"}, "notes_on_the_results": {"notes": ["The parameters are for atoms at rest. Velocities are for the γ ray of 77.3 keV. The splitting has the sign of eQVzz, for the ground level's tabulated quadrupole moment Q of +547 mb (Stone, IAEA, INDC(NDS)-0833, 2021).", "At Au the isomer shift comes out as +3.28 mm/s.", "By Löwdin's projections in the DFT code, Au's d orbitals hold 9.63 electrons, and dxy + dx²−y² − (dxz + dyz)/2 − dz² is +0.03, with z along the axis of Vzz. These counts move charge from anions to cations, so they compare only between sites with like neighbours, and to about 0.03 electron. A positive imbalance makes Vzz more positive, but uneven p orbitals, which aren't counted, often outweigh it.", "The isomer shift is against a source in Pt, from the density at the nucleus by a straight line that is fitted to the measured shifts of 12 sites. It misses those by nearly a fifth of their range, so the shift isn't given as a value."]}, "run_times": {"this_property": ["r²SCAN single point with electric field gradients (10 atoms, 1,872 k-points): 2.0 min on 16 vCPUs (Intel Xeon).", "r²SCAN single point with electric field gradients on a coarser k-mesh as a check (10 atoms, 924 k-points): 2.3 min on 16 vCPUs (Intel Xeon).", "r²SCAN single point (10 atoms, 480 k-points): 34 s on 16 vCPUs (AMD EPYC).", "Together these used 77 vCPU-minutes."]}}